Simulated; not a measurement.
{"formula": "Ru3Rh", "space_group": "P6_3/mmc", "property": "electric field gradients and quadrupole couplings", "method": {"name": "r²SCAN", "program": "dft", "known_error": "In our tests on 74 crystals, 83 quadrupole couplings of various elements lay typically 10% from the measured ones, and within 25% four times in five, though small ones can be far off."}, "notes": ["The gradients are for atoms at rest. Vzz is the tensor's principal value of largest size. A coupling is the size of eQVzz/h, for the isotope's tabulated quadrupole moment Q (Stone, IAEA, INDC(NDS)-0833, 2021)."], "caution": "Some of these results are doubtful; see the notes after them.", "structure": {"cell": {"a": 5.409, "c": 4.271}, "sites": [["Ru", "6h", 0.8336, 0.6672, 0.25], ["Rh", "2c", "1/3", "2/3", 0.25]], "relaxed_in": "r²SCAN", "starting_structure": "a calculated one from the Materials Project"}, "values": {"sites": {"Ru": {"Vzz_1e21_V_per_m2": 0.6, "asymmetry": 0.51, "Vzz_axis": "at right angles to c (towards a neighbouring Rh)", "isotope": "101Ru", "quadrupole_coupling_size_MHz": 6.71, "highest_NQR_line_MHz": 1.92}, "Rh": {"Vzz_1e21_V_per_m2": -0.2, "asymmetry": 0.0}}}, "ground_state": {"method": "r²SCAN", "program": "dft", "energy_above_hull_meV_per_atom": 12, "magnetic_order": "none"}, "notes_on_the_results": {"notes": ["At Ru, a coarser mesh of k-points changes the gradient by 9%.", "By Löwdin's projections, Ru's d orbitals hold 7.18 electrons, and dxy + dx²−y² − (dxz + dyz)/2 − dz² is −0.02, with z along the axis of Vzz. These counts move charge from anions to cations, so they compare only between sites with like neighbours, and to about 0.03 electron. A positive imbalance makes Vzz more positive, but uneven p orbitals, which aren't counted, often outweigh it.", "At Rh, a coarser mesh of k-points may change the gradient by up to a quarter, or by 0.04 × 10²¹ V/m² where it is small."]}, "run_times": {"this_property": ["r²SCAN single point with electric field gradients (8 atoms, 4,275 k-points): 9 s on 16 vCPUs (AMD EPYC).", "r²SCAN single point with electric field gradients (8 atoms, 2,160 k-points): 19 s on 4 vCPUs (AMD EPYC).", "r²SCAN single point (8 atoms, 972 k-points): 17 s on 4 vCPUs (AMD EPYC).", "Together these used 4.8 vCPU-minutes."]}}